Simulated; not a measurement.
{"formula": "BiVO4", "space_group": "C2", "property": "refractive index and optical absorption", "method": {"name": "r²SCAN by independent particles, moved to HSE06's gap, without excitons, local fields, phonons or spin–orbit coupling", "program": "dft", "known_error": "In our tests on 54 crystals with direct gaps over 1.2 eV, it missed the refractive index measured below the gap by 3% on average, while Abbe numbers were about a quarter too high, and absorption near the edge was often only half the measured."}, "notes": ["If p, d or f levels of Bi form a band edge, spin–orbit coupling mixes them, which can brighten a weak or forbidden transition, though not one that parity forbids, and can shrink the spread between polarisations.", "The onsets share the error of HSE06's gap. In our tests on 35 oxides of early transition metals to which it gave over 4 eV, HSE06's gap was always wider than the measured one, mostly an edge of absorption, by 1.0 eV on average.", "Coordinates of k are in the reciprocal axes of the conventional cell.", "The remaining notes are on the crystal's structure and ground state.", "With spin–orbit coupling a gap in r²SCAN is usually too narrow, so it needn't be nearer the real one than the gap without."], "caution": "Some of these results are doubtful; see the notes after them.", "structure": {"cell": {"a": 7.734, "b": 5.485, "c": 5.263, "beta": 123.84}, "sites": [["Bi", "2a", 0, 0, 0], ["V", "2b", 0, 0.4327, 0.5], ["O", "4c", 0.1212, 0.2621, 0.8354], ["O", "4c", 0.193, 0.6101, 0.5433]], "relaxed_in": "r²SCAN", "starting_structure": "a calculated one from the Materials Project"}, "values": {"refractive_index_at_long_wavelengths": 2.12, "electronic_permittivity": 4.51, "refractive_index_at_589_nm": 2.19, "refractive_index_at_589_nm_by_polarisation": {"along b": 2.11, "at 4° from c": 2.13, "nearly perpendicular to the bc plane": 2.33}, "birefringence_at_long_wavelengths": 0.197, "birefringence_at_589_nm": 0.219, "abbe_number": 23, "onset_of_direct_absorption_at_1_per_μm_eV": 4.43, "onset_above_band_gap_eV": 0.16, "onset_of_direct_absorption_at_10_per_μm_eV": 4.82, "direct_absorption_at_589_nm_per_μm": 0, "efficiency_of_an_ideal_solar_cell_0.5_μm_thick_by_direct_absorption_percent": 0.0}, "measured": ["Measured on BiVO4 (phase not stated): refractive index 2.45 (at 670 nm, mean index).", "Measured on BiVO4 (phase not stated): refractive index 2.45 (single crystal, at 670 nm, mean refractive index)."], "ground_state": {"method": "r²SCAN", "program": "dft", "energy_above_hull_meV_per_atom": 51, "magnetic_order": "none"}, "notes_on_the_results": {"notes": ["Every transition is moved up by 1.12 eV, which makes the least direct gap 4.38 eV, as in HSE06. The band gap in HSE06 is 4.27 eV, and without phonons nothing is absorbed between the two.", "The transition across r²SCAN's least direct gap, at the zone-boundary point k = (1, 0, −0.5), is weak: its Kane energy 2|p|²/m is 0.46 eV, as a mean over polarisations. The first transition at that point whose mean Kane energy is 1 eV or more lies 0.46 eV higher.", "Some polarisation reaches 1 per μm at 4.39 eV, and at 4.74 eV all of them do, a spread of 0.35 eV. The first polarisation lies nearly perpendicular to the bc plane and the last along b, 90° apart.", "Up to 11 eV, the mean ε₂, smoothed by 0.1 eV, has peaks of 5.7 at 5.4 eV and 8.0 at 7.7 eV.", "Spin–orbit coupling, which is left out, narrows the least direct gap by 0.34 eV, and may move the onsets by as much.", "The remaining notes are on the crystal's structure and ground state.", "The crystal lies 51 meV per atom above another structure of this formula, one from the Materials Project in space group I4_1/a.", "Without spin–orbit coupling, a wide gap in r²SCAN of an oxide of Bi is typically within about 10% of the measured edge of absorption."]}, "run_times": {"this_property": ["HSE06 single point with band energies (6 atoms, 60 k-points, bands at 5 k-points): 8 s on 16 vCPUs (AMD EPYC).", "r²SCAN single point with independent-particle optics (6 atoms, 180 k-points, 51 bands, k·p interpolation between the k-points): 28 s on 4 vCPUs (AMD EPYC).", "r²SCAN single point with independent-particle optics (6 atoms, 180 k-points, 1 k-point for the optics, 16 empty bands): 12 s on 4 vCPUs (AMD EPYC).", "Together these used 4.8 vCPU-minutes."]}}